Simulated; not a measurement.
{"formula": "Mg3ZnO4", "space_group": "Cm", "property": "spin–orbit splittings at the band edges", "method": {"name": "r²SCAN with spin–orbit coupling", "program": "dft", "known_error": "In our tests on 11 semiconductors with no atom heavier than tellurium, r²SCAN's split-off energies were typically 5% under the measured ones (in Carrier and Wei, arXiv:cond-mat/0403409), while its gaps are usually too narrow, and its spin splittings have had only one test against measurement (Sakano et al., arXiv:1205.3005)."}, "notes": ["The bands, and so the gap, were made self-consistent with spin–orbit coupling, with no atom moved.", "The remaining notes are on the crystal's structure and ground state.", "The gap in r²SCAN is typically 20 to 30% too narrow, by our tests."], "caution": "The crystal's structure or ground state is in some doubt; see the notes after the results.", "structure": {"cell": {"a": 11.656, "b": 3.274, "c": 5.655, "beta": 119}, "sites": [["Mg", "2a", 0, 0, 0], ["Mg", "2a", 0.2488, 0, 0.915], ["Mg", "2a", 0.498, 0, 0.5028], ["Zn", "2a", 0.7461, 0, 0.4172], ["O", "2a", 0.0554, 0, 0.723], ["O", "2a", 0.3032, 0, 0.3046], ["O", "2a", 0.5503, 0, 0.2197], ["O", "2a", 0.8053, 0, 0.8086]], "relaxed_in": "r²SCAN", "starting_structure": "an ordered model of a disordered alloy, made by putting other elements into a structure from the Materials Project or the Crystallography Open Database and relaxing it with the learned potential PET-OMat"}, "values": {"r²SCAN_gap_without_the_coupling_eV": 3.21, "r²SCAN_gap_with_the_coupling_eV": 3.21, "valence_top_at": "Γ", "conduction_bottom_at": "Γ", "valence_spin_splitting_meV": 0, "valence_spin_splitting_coefficient_α_eV_Å": "under 0.05", "conduction_spin_splitting_meV": 0, "conduction_spin_splitting_coefficient_α_eV_Å": "under 0.05"}, "ground_state": {"method": "r²SCAN", "program": "dft", "energy_above_hull_meV_per_atom": 82, "magnetic_order": "none"}, "notes_on_the_results": {"notes": ["Without the coupling, the valence edge at Γ has three levels within 143 meV. With it, the second pair of levels there lies 31 meV lower than the first, and the third 146 meV lower. The closest fit to one threefold level has a split-off energy of 19 meV. That doesn't count as a value, since unrelated levels can fit so small an energy by chance.", "Without the coupling, the conduction edge isn't a threefold level that lies clear of the other bands, so it gets no split-off energy.", "Spins at the valence edge: the band's two branches lie within 1 meV of each other. Near Γ they have no splitting that is linear in k, or one with a coefficient under 0.05 eV Å.", "Spins at the conduction edge: the band's two branches lie within 1 meV of each other. Near Γ they have no splitting that is linear in k, or one with a coefficient under 0.05 eV Å.", "The remaining notes are on the crystal's structure and ground state.", "Another structure of this formula, one from the Materials Project in space group Pm-3m, lies 60 meV per atom below the crystal."]}, "run_times": {"this_property": ["r²SCAN+SOC single point with band energies (8 atoms, 96 k-points, with a search for the band edges over many further k-points): 15 s on 16 vCPUs (AMD EPYC)."]}}